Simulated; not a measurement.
{"formula": "SrCaMgSbAs", "space_group": "Cmc2_1", "property": "Mössbauer parameters", "of": {"nucleus": "121Sb"}, "method": {"name": "r²SCAN+rVV10", "program": "dft", "known_error": "In our tests its isomer shifts missed 16 measured ones by 0.5 mm/s on average, and its quadrupole couplings missed 83 measured ones of various elements, three of them Sb's, by 10% in the median."}, "notes": ["The parameters are for atoms at rest. Velocities are for the γ ray of 37.13 keV. The coupling is eQVzz, for the ground level's tabulated quadrupole moment Q of −543 mb (Stone, IAEA, INDC(NDS)-0833, 2021).", "The isomer shift is against InSb, from the density at the nucleus by a straight line that is fitted to the measured shifts of 16 sites. In our tests that line put InSb itself at +0.47 mm/s, and not at zero. How well it ranks similar crystals hasn't been tested.", "Spin–orbit coupling is left out, which can move the gradients at and beside Sb. In our tests it moved some heavy elements' by next to nothing, and Bi's in Bi₂Se₃ by over half.", "The remaining notes are on the crystal's structure and ground state.", "Without spin–orbit coupling, a narrow gap in r²SCAN+rVV10 of a compound of Sb, Te, Hg or Tl can be too wide as well as too narrow."], "structure": {"cell": {"a": 4.539, "b": 17.746, "c": 7.073}, "sites": [["Sr", "4a", 0, 0.1913, 0], ["Ca", "4a", 0, 0.0207, 0.2808], ["Mg", "4a", 0, 0.4074, 0.1216], ["Sb", "4a", 0, 0.1713, 0.5107], ["As", "4a", 0, 0.4444, 0.4954]], "relaxed_in": "r²SCAN+rVV10", "starting_structure": "a calculated one from the Open Quantum Materials Database"}, "values": {"sites": {"Sb": {"isomer_shift_mm_per_s": 1.5, "quadrupole_coupling_mm_per_s": -3.49, "Vzz_1e21_V_per_m2": 7.97, "asymmetry": 0.48, "Vzz_axis": "at 56° to its shortest bond (to Mg)"}}}, "ground_state": {"method": "r²SCAN+rVV10", "program": "dft", "energy_above_hull_meV_per_atom": 0, "magnetic_order": "none"}, "notes_on_the_results": {"notes": ["By Löwdin's projections, Sb's valence shell holds 1.57 s and 4.40 p electrons, of which the p orbital along the axis of Vzz holds 1.43 electrons, and the two across it 1.49 each on average. These counts move charge from anions to cations, so they compare only between sites with like neighbours, and to about 0.03 electron. In our tests an imbalance of under 0.2 electron followed the gradient poorly. In a few test crystals an s electron was worth about −19 mm/s of shift, and a p electron +1."]}, "run_times": {"this_property": ["r²SCAN+rVV10 single point with electric field gradients (10 atoms, 160 k-points): 28 s on 4 vCPUs (AMD EPYC).", "r²SCAN+rVV10 single point (10 atoms, 160 k-points): 36 s on 4 vCPUs (AMD EPYC).", "Together these used 4.3 vCPU-minutes."]}}